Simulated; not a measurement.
{"formula": "BaYAgTe3", "space_group": "P2_1/m", "property": "orbital make-up of the electronic states", "method": {"name": "r²SCAN+rVV10, with Löwdin's projections of the states", "program": "our DFT code", "known_error": "In our tests on 61 crystals, our DFT code and VASP agreed within 0.05 eV on a centre and 1 point on a share nine times in ten, but another choice of orbitals often changes a share by 10 to 60% of itself, and typically moves a centre by 0.1 eV, or by 0.3 for an early metal's d and 0.7 for a metal's p."}, "notes": ["Our DFT code projects the states on free atoms' orbitals, made orthogonal by Löwdin's method, and our own script averages over energy, so counts and shares are approximate.", "A shell's centre is the mean energy of the middle 80% of its filled states, over all its element's atoms, and its marks are the means around their 10% and 90% points. Its count includes its share of the bonds, so a formally empty shell has one too.", "Energies are from the valence-band top, and states are counted down to −12 eV, or −17 for Ba 5p, Y 4d, Te 5s and Te 5p. A shell may have gaps between its marks, so its centre is a mean and needn't be a level. Weight in a distant band can pull a mark far out, and the centre too.", "The shares of the highest filled and the lowest empty state are means over any states that are degenerate with them. Those within 0.3 eV can differ, since a flatter band nearby can outweigh that state.", "The rest of the states lies in shells that aren't named, such as most elements' outer s, or in no orbital, as between the atoms. Most metals' empty p shells aren't projected on, so their neighbours' counts and shares take in part of that weight.", "The empty d shell of Ba is projected on for the shares, and not for the counts.", "The d shells of Ba and Y are wide enough to take in part of the neighbours' states, so their weight in the filled states can be too high.", "These states are calculated without spin–orbit coupling, which would split Ba 5p and Te 5p.", "The remaining notes are on the crystal's structure and ground state.", "r²SCAN+rVV10 puts Cu's and Ag's filled d levels too high, so such a compound's gap is typically 0.6 to 1.1 eV too narrow, and can close.", "With spin–orbit coupling a gap in r²SCAN+rVV10 is usually too narrow, so it needn't be nearer the real one than the gap without."], "values": {"filled_shells": {"Ag 4d": {"electrons_per_atom": 9.9, "centre_eV": -4.19, "lower_mark_eV": -4.8, "upper_mark_eV": -2.6}, "Ba 5p": {"electrons_per_atom": 6.0, "centre_eV": -13.48, "lower_mark_eV": -13.6, "upper_mark_eV": -12.9}, "Y 4d": {"electrons_per_atom": 1.9, "centre_eV": null, "lower_mark_eV": null, "upper_mark_eV": -1.3}, "Te 5s": {"electrons_per_atom": 1.8, "centre_eV": -10.69, "lower_mark_eV": -11.1, "upper_mark_eV": -9.4}, "Te 5p": {"electrons_per_atom": 4.9, "centre_eV": -2.2, "lower_mark_eV": -4.0, "upper_mark_eV": -0.9}}, "shares_within_0.3_eV_of_the_valence_band_top_percent": {"Te 5p": 77, "Ag 4d": 12, "Ba 5d": 5, "Y 4d": 4, "the rest": 2}, "shares_within_0.3_eV_of_the_conduction_band_bottom_percent": {"Y 4d": 55, "Ba 5d": 31, "Te 5p": 7, "Ag 4d": 1, "the rest": 6}, "shares_of_the_highest_filled_state_percent": {"Te 5p": 81, "Ag 4d": 12, "Ba 5d": 4, "Y 4d": 2, "the rest": 1}, "shares_of_the_lowest_empty_state_percent": {"Y 4d": 55, "Ba 5d": 34, "Te 5p": 4, "the rest": 6}}, "structure": {"cell": {"a": 9.16, "b": 4.489, "c": 10.048, "beta": 105.24}, "sites": [["Ag", "2e", 0.0786, 0.25, 0.0837], ["Ba", "2e", 0.1991, 0.25, 0.7506], ["Y", "2e", 0.6776, 0.25, 0.6593], ["Te", "2e", 0.1018, 0.25, 0.3715], ["Te", "2e", 0.5543, 0.25, 0.3409], ["Te", "2e", 0.7506, 0.25, 0.9733]], "relaxed_in": "r²SCAN+rVV10", "starting_structure": "a calculated one from the Alexandria database"}, "ground_state": {"method": "r²SCAN+rVV10", "program": "our DFT code", "energy_above_hull_meV_per_atom": 8, "magnetic_order": "none"}, "notes_on_the_results": {"notes": ["Part of Y 4d lies far down, among the s bands, which pull its lower mark down to −9.2 eV, and can pull its centre too, which comes out at −2.89 eV, so neither is given as a value.", "The highest energy at which Ba 5p holds most of the states is −13.30 eV, and the next band begins 1.80 eV above that.", "The remaining notes are on the crystal's structure and ground state.", "The crystal lies 8 meV per atom above another structure of this formula, a measured one (COD 1509226) in space group Cmcm."]}, "run_times": {"this_property": ["Our DFT code, r²SCAN+rVV10 single point with density of states, 2 runs (12 atoms, 84 k-points, 546-point k-mesh for the density of states): 49 s each on 16 vCPUs (AMD EPYC).", "Of these, the runs added for the analysis of the shells (methods run: r²SCAN+rVV10) used 13 vCPU-minutes.", "Of these, the runs added for the analysis of the band edges (methods run: r²SCAN+rVV10) used 13 vCPU-minutes.", "A calculation may also rest on runs that weren't added for it."]}}